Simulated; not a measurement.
{"formula": "Na3Sr3SbAs2", "space_group": "P-62m", "property": "effective masses", "method": {"name": "r²SCAN+rVV10 without spin–orbit coupling or phonons, as the bare bands' conductivity masses, averaged over each edge's carriers at 300 K", "program": "The DFT code and BoltzTraP2 26.3.1", "known_error": "In our tests against HSE06 with spin–orbit coupling, r²SCAN's mean masses were 8% off for the electrons of 12 semiconductors and 13% off for the holes of nine, which were mostly too light."}, "notes": ["A carrier's mass is the harmonic mean over directions.", "The distance to the next band is the least at one k-point, among the states within 0.1 eV of the edge.", "Spin–orbit coupling on its heavy atoms can change the masses markedly.", "The remaining notes are on the crystal's structure and ground state.", "The gap in r²SCAN+rVV10 is typically 20 to 30% too narrow, by our tests."], "structure": {"cell": {"a": 7.908, "c": 4.672}, "sites": [["Na", "3f", 0.2503, 0, 0], ["Sr", "3g", 0.5712, 0, 0.5], ["Sb", "1b", 0, 0, 0.5], ["As", "2c", "1/3", "2/3", 0]], "relaxed_in": "r²SCAN+rVV10", "starting_structure": "a calculated one from the Open Quantum Materials Database"}, "values": {"electron_mass_mₑ": 0.23, "electron_masses_by_direction_mₑ": {"in the ab plane": 0.36, "along c": 0.13}, "electron_density_of_states_mass_mₑ": 0.23, "effective_density_of_conduction_states_at_300_K_per_cm3": 2.8e+18, "conduction_bottom_at": "Γ", "distance_to_the_next_conduction_band_eV": 0.41, "hole_mass_mₑ": 0.59, "hole_masses_by_direction_mₑ": {"in the ab plane": 2.2, "along c": 0.24}, "hole_density_of_states_mass_mₑ": 0.87, "effective_density_of_valence_states_at_300_K_per_cm3": 2e+19, "valence_top_at": "Γ", "distance_to_the_next_valence_band_eV": 0.15}, "ground_state": {"method": "r²SCAN+rVV10", "program": "dft", "energy_above_hull_meV_per_atom": 10, "magnetic_order": "none"}, "run_times": {"this_property": ["r²SCAN+rVV10 single point with band energies, 2 runs (9 atoms, 45 k-points): 18 s (bands at 30 k-points) and 40 s (bands at 59 k-points) on 4 vCPUs (Intel Xeon).", "r²SCAN+rVV10 single point with band energies, 4 runs (9 atoms, 45 k-points): from 13 s (bands at 126 k-points) to 28 s (bands at 320 k-points) on 16 vCPUs (Intel Xeon), summing to 81 s.", "BoltzTraP2, band interpolation and Boltzmann transport (9 atoms, 6 bands, 254 irreducible k-points): 13 s on 4 vCPUs (AMD EPYC).", "Together these used 26 vCPU-minutes."]}}